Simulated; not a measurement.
{"material": "amorphous Al₀.₇Nb₀.₃O₁.₈ on monolayer WS₂", "family": "amorphous insulators on monolayer channels", "design": {"channel": "WS2", "host": "Al", "guest": "Nb", "share": 0.3, "nitrogen": 0}, "what": "one periodic stack of amorphous Al₀.₇Nb₀.₃O₁.₈ and monolayer WS₂, with two interfaces", "formula": "Al31Nb13W12H8O83S24", "method": "A stack is periodic, with one perfect trigonal prismatic sheet of 12 formula units between the two faces of a film of the insulator. The film was melted and quenched alone by the learned potential PET-MAD, with every mass set to 25 u, and four hydrogens on each face, which extra anions balance (two H₂O in an oxide). Restraints kept it within 21 Å, the anions apart, and each hydrogen on an anion near its face. That potential, with D3's dispersion, laid the sheet on the film and set the stack's height. Then r²SCAN+rVV10 relaxed its atoms for up to about eight steps at Γ, and r²SCAN at one other k-point lined up the sheet and the film's middle by the potentials at their atoms. The insulator's edges are medians over 6 cells of the glass alone, which PET-MAD quenched and r²SCAN relaxed. They are from PBE0 with 1/ε∞ of exact exchange, in one snapshot of PET-MAD's zero-point and 300 K vibrations. The sheet is cut from the 2H crystal, as r²SCAN+rVV10 relaxes that. Its edges are the free sheet's in HSE06, each moved as spin–orbit coupling moves r²SCAN's. The code is our DFT code, but for the crystal, the spin–orbit shifts and the glass's ε∞, which are VASP's.", "check_against_measurements": {"summary": "This method failed its check, against 20 barriers for holes by photoemission on MoS₂ and WS₂ of one or more layers. A change of insulator was 1.31 eV off (root mean square), where 0.5 was allowed and predicting no change gives 1.28. The values were 1.0 eV off, and the worst, one each of TiO₂ and ZnO, 2.5 eV. Three changes of channel on silica were 0.95 eV off, against 0.57. Six conduction edges by internal photoemission were from 0.4 eV too low to 1.4 eV too high. These figures are from before hydrogen was tethered to the anions in the melt. The channel's gap, which the barrier for electrons subtracts, is unchecked, as are the density, the permittivity and the bonds.", "properties": {}}, "caveats": ["The barriers rest on the dipoles of the film's faces, which the potential and the assumed amount of hydrogen set, and the standard errors leave that out. The potential feels no long-range field, and nothing keeps a film unpolarised. So a stack's barriers are for the film's middle, between faces whose own can differ by 2 eV. An insulator that is grown on a sheet may meet it quite differently, and its screening of the sheet's gap isn't included.", "A stack has a gap if r²SCAN gives it over 0.3 eV at its one k-point. The others are averaged in, and the mean is unsound if they are the majority.", "By our own rule, a cell is partly crystallised if its cations' strongest Bragg peak is over half a perfect crystal's. Glassy ones have 0.15 to 0.4 of it, and some lie between.", "The hybrid's gaps of these glasses can miss those of real films by about 2 eV either way. Silica's is 9.9 eV against a measured 8.9 (Afanas'ev and Stesmans, 2000).", "The quick quench leaves defects in some films, such as molecules of water, or silicon with under four anions."], "against_photoemission": "This very pair wasn't compared. In the check's Al₂O₃ on monolayer WS₂, the barrier for holes is 0.32 eV above one group's measured value. This design may miss by another amount.", "this_stack": {"electron_barrier_ev": 0.847, "hole_barrier_ev": 3.059, "r2scan_gap_at_one_k_point_ev": 1.837}, "mean_of_all_stacks": {"electron_barrier_ev": 0.764, "hole_barrier_ev": 3.139, "percent_with_a_gap": 100.0}, "partly_crystallised": false, "strongest_bragg_peak_of_the_cations": 0.224, "closest_pair_across_without_hydrogen": {"atoms": "S–O", "angstrom": 3.09}, "hydrogens_on_no_anion": 0, "quench_ps": 13.8, "structure_from_learned_potential": {"lattice_angstrom": [[10.97, 0.0, 0.0], [-5.485, 9.5, 0.0], [0.0, 0.0, 26.24]], "sites_fractional": [["W", 0.1604, 0.6683, 0.0488], ["S", 0.8273, 0.3351, 0.9896], ["S", 0.8267, 0.3348, 0.1087], ["W", 0.3258, 0.0003, 0.048], ["S", 0.9934, 0.668, 0.9894], ["S", 0.9938, 0.6687, 0.1085], ["W", 0.1606, 0.1679, 0.0487], ["S", 0.8266, 0.8344, 0.9891], ["S", 0.8268, 0.8344, 0.1084], ["W", 0.3269, 0.5011, 0.049], ["S", 0.9937, 0.1682, 0.9894], ["S", 0.9944, 0.1686, 0.1083], ["W", 0.4936, 0.8352, 0.0492], ["S", 0.1608, 0.5016, 0.9894], ["S", 0.161, 0.502, 0.1084], ["W", 0.4933, 0.3341, 0.0486], ["S", 0.1598, 0.0014, 0.9888], ["S", 0.1614, 0.002, 0.1082], ["W", 0.661, 0.6686, 0.0485], ["S", 0.3278, 0.3354, 0.9891], ["S", 0.3279, 0.3349, 0.1082], ["W", 0.8273, 0.0012, 0.049], ["S", 0.4929, 0.6686, 0.99], ["S", 0.4948, 0.6683, 0.1079], ["W", 0.6608, 0.1677, 0.0488], ["S", 0.3275, 0.8341, 0.989], ["S", 0.327, 0.8356, 0.1082], ["W", 0.8277, 0.5016, 0.0493], ["S", 0.4943, 0.168, 0.9889], ["S", 0.4921, 0.166, 0.107], ["W", 0.9939, 0.8354, 0.0488], ["S", 0.6612, 0.5007, 0.9899], ["S", 0.6598, 0.5017, 0.1079], ["W", 0.994, 0.335, 0.049], ["S", 0.6603, 0.0008, 0.9895], ["S", 0.6606, 0.0019, 0.1085], ["O", 0.9824, 0.4126, 0.4302], ["O", 0.6137, 0.7447, 0.8047], ["Al", 0.0279, 0.0655, 0.4492], ["Nb", 0.3021, 0.3941, 0.4644], ["Al", 0.3775, 0.7784, 0.6249], ["Al", 0.7394, 0.1375, 0.7278], ["O", 0.1027, 0.2459, 0.481], ["O", 0.9272, 0.4847, 0.6583], ["O", 0.8254, 0.51, 0.4752], ["Al", 0.5683, 0.1687, 0.3634], ["Al", 0.4255, 0.1309, 0.7156], ["Al", 0.8499, 0.6028, 0.3368], ["O", 0.6098, 0.9552, 0.7452], ["Al", 0.0138, 0.6493, 0.6265], ["O", 0.5754, 0.8414, 0.3839], ["O", 0.1437, 0.4903, 0.5154], ["Nb", 0.7382, 0.9621, 0.5266], ["O", 0.3921, 0.2247, 0.5603], ["Nb", 0.2527, 0.8774, 0.4187], ["Nb", 0.0032, 0.5302, 0.4844], ["O", 0.3699, 0.7595, 0.5524], ["O", 0.6554, 0.7849, 0.5526], ["O", 0.0906, 0.7401, 0.4688], ["Al", 0.2597, 0.7706, 0.7203], ["O", 0.3156, 0.8144, 0.7875], ["O", 0.8704, 0.7611, 0.5317], ["O", 0.964, 0.5411, 0.3352], ["O", 0.1612, 0.1983, 0.781], ["O", 0.2019, 0.3396, 0.2789], ["O", 0.3723, 0.1565, 0.6543], ["O", 0.2432, 0.305, 0.3866], ["O", 0.4702, 0.4954, 0.3161], ["O", 0.4127, 0.4174, 0.8333], ["O", 0.8189, 0.3271, 0.7319], ["O", 0.0749, 0.5614, 0.8548], ["O", 0.3288, 0.6385, 0.3308], ["Al", 0.4134, 0.696, 0.3894], ["O", 0.4517, 0.017, 0.3998], ["Nb", 0.9937, 0.202, 0.6427], ["O", 0.5775, 0.9426, 0.4823], ["O", 0.062, 0.3421, 0.6906], ["O", 0.9373, 0.9077, 0.7933], ["O", 0.1249, 0.5967, 0.7478], ["O", 0.1515, 0.5374, 0.2547], ["O", 0.8768, 0.1296, 0.7614], ["Al", 0.3162, 0.13, 0.5061], ["O", 0.5925, 0.1871, 0.3001], ["O", 0.9086, 0.7756, 0.328], ["O", 0.298, 0.9482, 0.7073], ["O", 0.9781, 0.3021, 0.3291], ["Al", 0.0223, 0.2879, 0.5336], ["O", 0.762, 0.6268, 0.7489], ["Nb", 0.0016, 0.0686, 0.7526], ["Al", 0.7402, 0.3447, 0.6723], ["O", 0.5923, 0.1481, 0.6936], ["O", 0.6329, 0.4235, 0.6786], ["O", 0.8947, 0.1074, 0.5639], ["Nb", 0.1132, 0.2213, 0.3378], ["O", 0.3945, 0.7328, 0.6996], ["Al", 0.7693, 0.7792, 0.7738], ["O", 0.3917, 0.5534, 0.426], ["O", 0.364, 0.395, 0.6391], ["O", 0.1919, 0.7487, 0.6507], ["O", 0.7154, 0.1617, 0.3957], ["O", 0.4346, 0.6312, 0.2218], ["O", 0.567, 0.9716, 0.8563], ["O", 0.1258, 0.0272, 0.5039], ["Al", 0.0612, 0.9116, 0.348], ["Nb", 0.7222, 0.6287, 0.6808], ["Al", 0.3483, 0.3369, 0.7761], ["O", 0.561, 0.6516, 0.6693], ["O", 0.8873, 0.3359, 0.5274], ["Nb", 0.5066, 0.8538, 0.8073], ["O", 0.3365, 0.9805, 0.4967], ["Al", 0.9016, 0.2578, 0.3911], ["Al", 0.2083, 0.6357, 0.812], ["O", 0.7058, 0.4778, 0.2956], ["Al", 0.9963, 0.4475, 0.7153], ["O", 0.6667, 0.2728, 0.6086], ["O", 0.6066, 0.547, 0.4855], ["O", 0.9689, 0.1393, 0.396], ["Al", 0.4897, 0.5902, 0.8449], ["O", 0.1072, 0.0635, 0.3124], ["O", 0.3699, 0.657, 0.8377], ["Al", 0.7097, 0.257, 0.5446], ["O", 0.572, 0.8972, 0.6374], ["Al", 0.5937, 0.8248, 0.6941], ["O", 0.42, 0.231, 0.7619], ["Al", 0.2715, 0.9678, 0.6397], ["O", 0.0285, 0.6445, 0.5587], ["Al", 0.2949, 0.573, 0.5561], ["Al", 0.4507, 0.9379, 0.5331], ["O", 0.7963, 0.1441, 0.6577], ["Nb", 0.3441, 0.5304, 0.2814], ["O", 0.3005, 0.7427, 0.4234], ["Al", 0.6053, 0.0742, 0.6285], ["Al", 0.5826, 0.4482, 0.3433], ["O", 0.5998, 0.6375, 0.8976], ["O", 0.3858, 0.2801, 0.4643], ["O", 0.6148, 0.27, 0.4934], ["Nb", 0.4779, 0.3386, 0.6155], ["O", 0.8914, 0.7046, 0.6457], ["O", 0.8565, 0.3706, 0.2454], ["O", 0.3644, 0.4757, 0.5278], ["O", 0.7629, 0.8442, 0.7118], ["O", 0.6371, 0.0708, 0.5577], ["O", 0.0371, 0.0797, 0.6775], ["O", 0.6348, 0.5213, 0.5904], ["O", 0.1314, 0.914, 0.5952], ["O", 0.8498, 0.974, 0.4735], ["O", 0.3067, 0.5893, 0.6221], ["O", 0.5365, 0.3026, 0.3851], ["O", 0.0967, 0.9748, 0.412], ["O", 0.4108, 0.9677, 0.604], ["Al", 0.685, 0.6432, 0.5419], ["O", 0.344, 0.4622, 0.7363], ["Nb", 0.0573, 0.8342, 0.5322], ["Al", 0.9959, 0.4458, 0.2925], ["O", 0.7191, 0.5484, 0.389], ["O", 0.6001, 0.3196, 0.2021], ["Al", 0.5952, 0.9818, 0.417], ["Nb", 0.6349, 0.42, 0.4512], ["O", 0.1122, 0.317, 0.5915], ["O", 0.239, 0.0056, 0.8644], ["O", 0.1924, 0.8584, 0.3536], ["Al", 0.3693, 0.5379, 0.6776], ["Al", 0.6767, 0.3281, 0.2598], ["H", 0.5087, 0.2407, 0.1955], ["H", 0.8754, 0.3607, 0.2101], ["H", 0.5152, 0.6478, 0.202], ["H", 0.1778, 0.6353, 0.2522], ["H", 0.5959, 0.5549, 0.9117], ["H", 0.1509, 0.9733, 0.8468], ["H", 0.0965, 0.5518, 0.8895], ["H", 0.3076, 0.0803, 0.8432]]}, "structure_after_r2scan": {"lattice_angstrom": [[10.97, 0.0, 0.0], [-5.485, 9.5, 0.0], [0.0, 0.0, 26.24]], "sites_fractional": [["W", 0.1529, 0.648, 0.0341], ["S", 0.819, 0.314, 0.9748], ["S", 0.8198, 0.3149, 0.0945], ["W", 0.3196, 0.9811, 0.0338], ["S", 0.986, 0.6479, 0.9744], ["S", 0.9864, 0.6478, 0.0941], ["W", 0.1531, 0.1477, 0.0342], ["S", 0.8204, 0.8157, 0.9748], ["S", 0.8196, 0.814, 0.0944], ["W", 0.319, 0.48, 0.034], ["S", 0.9857, 0.1474, 0.9747], ["S", 0.9868, 0.148, 0.0944], ["W", 0.486, 0.8149, 0.0343], ["S", 0.1522, 0.4804, 0.9746], ["S", 0.1531, 0.4814, 0.094], ["W", 0.486, 0.3142, 0.034], ["S", 0.1525, 0.9809, 0.9743], ["S", 0.1535, 0.9813, 0.0939], ["W", 0.6534, 0.6481, 0.0342], ["S", 0.3192, 0.3137, 0.9741], ["S", 0.3197, 0.3142, 0.0941], ["W", 0.8195, 0.9811, 0.0349], ["S", 0.4859, 0.648, 0.9746], ["S", 0.4856, 0.6471, 0.0938], ["W", 0.6531, 0.1476, 0.0348], ["S", 0.3197, 0.8145, 0.974], ["S", 0.3192, 0.8146, 0.0939], ["W", 0.8195, 0.4812, 0.0344], ["S", 0.4876, 0.1479, 0.9743], ["S", 0.4852, 0.1473, 0.0939], ["W", 0.9864, 0.8146, 0.0344], ["S", 0.6533, 0.4811, 0.9743], ["S", 0.6525, 0.4813, 0.0939], ["W", 0.9859, 0.3142, 0.0345], ["S", 0.6537, 0.9815, 0.9751], ["S", 0.6523, 0.9804, 0.0946], ["O", 0.9843, 0.4181, 0.4349], ["O", 0.572, 0.7365, 0.7869], ["Al", 0.031, 0.073, 0.4538], ["Nb", 0.3063, 0.4001, 0.4686], ["Al", 0.3833, 0.785, 0.6327], ["Al", 0.7395, 0.1491, 0.7337], ["O", 0.1069, 0.2536, 0.4866], ["O", 0.9279, 0.4913, 0.6623], ["O", 0.8258, 0.5137, 0.481], ["Al", 0.5697, 0.1711, 0.3669], ["Al", 0.4246, 0.1393, 0.7205], ["Al", 0.8507, 0.6033, 0.3398], ["O", 0.6073, 0.9711, 0.751], ["Al", 0.0155, 0.6582, 0.632], ["O", 0.5785, 0.8465, 0.3901], ["O", 0.1441, 0.4971, 0.5223], ["Nb", 0.7405, 0.9694, 0.532], ["O", 0.3967, 0.23, 0.5649], ["Nb", 0.2546, 0.8811, 0.4228], ["Nb", 0.0031, 0.5343, 0.4889], ["O", 0.3745, 0.7665, 0.5591], ["O", 0.6568, 0.7898, 0.5563], ["O", 0.093, 0.7454, 0.4737], ["Al", 0.2553, 0.7764, 0.7262], ["O", 0.2996, 0.8194, 0.7946], ["O", 0.8719, 0.766, 0.5353], ["O", 0.9652, 0.5419, 0.3394], ["O", 0.1488, 0.1777, 0.7816], ["O", 0.211, 0.3442, 0.2845], ["O", 0.3728, 0.1634, 0.6588], ["O", 0.245, 0.3046, 0.3934], ["O", 0.4724, 0.5013, 0.3213], ["O", 0.3887, 0.413, 0.8386], ["O", 0.8186, 0.3378, 0.7368], ["O", 0.0556, 0.5413, 0.8541], ["O", 0.3341, 0.6461, 0.3336], ["Al", 0.4159, 0.7012, 0.3928], ["O", 0.4536, 0.0205, 0.4042], ["Nb", 0.9921, 0.2053, 0.648], ["O", 0.5811, 0.9526, 0.488], ["O", 0.0599, 0.3471, 0.6951], ["O", 0.9168, 0.9068, 0.8063], ["O", 0.1223, 0.6024, 0.7517], ["O", 0.1521, 0.534, 0.2566], ["O", 0.8752, 0.1373, 0.7665], ["Al", 0.3196, 0.1353, 0.5111], ["O", 0.5932, 0.1909, 0.3038], ["O", 0.9084, 0.7761, 0.333], ["O", 0.2988, 0.9558, 0.7126], ["O", 0.9853, 0.3085, 0.3334], ["Al", 0.0267, 0.2961, 0.5395], ["O", 0.7687, 0.6299, 0.7584], ["Nb", 0.9781, 0.051, 0.7581], ["Al", 0.7403, 0.3544, 0.677], ["O", 0.5928, 0.1599, 0.6983], ["O", 0.6394, 0.4401, 0.6821], ["O", 0.896, 0.1142, 0.5701], ["Nb", 0.1181, 0.2268, 0.3426], ["O", 0.3923, 0.7396, 0.7073], ["Al", 0.7499, 0.7621, 0.792], ["O", 0.3921, 0.5576, 0.4295], ["O", 0.3728, 0.4056, 0.6435], ["O", 0.1937, 0.7557, 0.6561], ["O", 0.7178, 0.1665, 0.3999], ["O", 0.4491, 0.6365, 0.2264], ["O", 0.573, 0.9672, 0.8614], ["O", 0.1293, 0.0339, 0.5086], ["Al", 0.059, 0.9138, 0.3534], ["Nb", 0.7323, 0.6456, 0.6919], ["Al", 0.3298, 0.3286, 0.7807], ["O", 0.5644, 0.6574, 0.6791], ["O", 0.8889, 0.3406, 0.5332], ["Nb", 0.4927, 0.8618, 0.81], ["O", 0.3391, 0.9851, 0.5025], ["Al", 0.9047, 0.2642, 0.3946], ["Al", 0.1991, 0.6372, 0.817], ["O", 0.7068, 0.479, 0.2987], ["Al", 0.9955, 0.4531, 0.7196], ["O", 0.6669, 0.2802, 0.6136], ["O", 0.6085, 0.5543, 0.4862], ["O", 0.972, 0.1465, 0.4009], ["Al", 0.4786, 0.5899, 0.8351], ["O", 0.1052, 0.0659, 0.3176], ["O", 0.3625, 0.6613, 0.8417], ["Al", 0.7109, 0.2628, 0.55], ["O", 0.5764, 0.9012, 0.6474], ["Al", 0.5939, 0.8269, 0.7069], ["O", 0.4222, 0.2429, 0.7661], ["Al", 0.2743, 0.9747, 0.6448], ["O", 0.0276, 0.6515, 0.5643], ["Al", 0.2975, 0.5796, 0.5622], ["Al", 0.4531, 0.9441, 0.5393], ["O", 0.7956, 0.1521, 0.6635], ["Nb", 0.3488, 0.5366, 0.2842], ["O", 0.3023, 0.746, 0.4276], ["Al", 0.6081, 0.0779, 0.6356], ["Al", 0.5827, 0.4486, 0.3462], ["O", 0.6602, 0.6666, 0.8555], ["O", 0.3915, 0.2863, 0.4694], ["O", 0.6182, 0.2727, 0.4974], ["Nb", 0.4852, 0.3479, 0.6194], ["O", 0.897, 0.7156, 0.6536], ["O", 0.8581, 0.3713, 0.2498], ["O", 0.3669, 0.4846, 0.532], ["O", 0.7696, 0.8479, 0.7238], ["O", 0.6392, 0.0765, 0.5644], ["O", 0.0229, 0.0742, 0.6821], ["O", 0.6349, 0.5208, 0.5892], ["O", 0.1358, 0.9181, 0.5993], ["O", 0.8535, 0.984, 0.4792], ["O", 0.3117, 0.5961, 0.6284], ["O", 0.5348, 0.3033, 0.3889], ["O", 0.0954, 0.978, 0.4171], ["O", 0.4157, 0.9733, 0.6109], ["Al", 0.6857, 0.6481, 0.5433], ["O", 0.3317, 0.4582, 0.7414], ["Nb", 0.0592, 0.8395, 0.5362], ["Al", 0.9996, 0.4497, 0.296], ["O", 0.7213, 0.5458, 0.3928], ["O", 0.6034, 0.3204, 0.2038], ["Al", 0.5979, 0.9877, 0.4222], ["Nb", 0.633, 0.4205, 0.4547], ["O", 0.1155, 0.3205, 0.5973], ["O", 0.3183, 0.0689, 0.8644], ["O", 0.1916, 0.8619, 0.3586], ["Al", 0.3717, 0.5416, 0.6837], ["Al", 0.6769, 0.3295, 0.2621], ["H", 0.5284, 0.235, 0.19], ["H", 0.8784, 0.3623, 0.2148], ["H", 0.46, 0.6281, 0.1899], ["H", 0.1723, 0.6256, 0.2453], ["H", 0.6878, 0.6137, 0.8787], ["H", 0.2214, 0.0324, 0.8551], ["H", 0.0653, 0.5146, 0.888], ["H", 0.3679, 0.1593, 0.8478]]}, "definitions": "The barrier for holes is the channel's valence edge less the insulator's, and that for electrons is the insulator's conduction edge less the channel's. By our own rule, the glass's valence edge passes over one filled level for every 20 anions, which in oxides usually puts it 0.2 to 0.7 eV under the highest, and with nitrogen can put it further. Its conduction edge passes over up to as many empty levels that are spread over fewer than ten atoms.", "run_times": ["r²SCAN and HSE06 on the channel in our DFT code, 2 runs (3 to 12 atoms): 22 to 28 s each on 16 vCPUs (AMD EPYC, Intel Xeon).", "melt, quench and vibrations of the glass with PET-MAD, 6 runs (112 atoms): 2,189 to 4,916 s each on 4 vCPUs (AMD EPYC).", "r²SCAN relaxation of the glass in our DFT code, 6 runs (112 atoms): 214 to 673 s each on 16 vCPUs (AMD EPYC, Intel Xeon).", "levels of the glass in our DFT code, once with HSE06 and twice with dielectric-dependent PBE0, 6 runs (112 atoms): 176 to 560 s each on 16 vCPUs (AMD EPYC, Intel Xeon).", "melt and quench of the film with PET-MAD, 16 runs (135 atoms): 810 to 2,739 s each on 4 vCPUs (AMD EPYC, Intel Xeon).", "relaxation of the sheet on the film with PET-MAD and D3, 16 runs (171 atoms): 274 to 690 s each on 4 vCPUs (AMD EPYC, Intel Xeon).", "r²SCAN+rVV10 relaxation of the stack in our DFT code, 16 runs (171 atoms): 51 to 318 s each on 16 vCPUs (AMD EPYC, Intel Xeon)."]}